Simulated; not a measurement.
{"film": "amorphous In–Zn oxide (In:Zn = 1:1)", "defect": "one added H", "method": "Plane-wave PAW DFT in VASP 6.6.1, with the potentials In_d, Ga_d_GW, Zn, O and H, at 450 eV, in a periodic amorphous cell of about 72 metal atoms, made self-consistent at the one k-point (¼, ¼, ¼). Each run begins with a rough one in PBEsol, which in a charged cell gives a BRMIX warning, as it starts from neutral atoms. Every run is a single point at a structure that r²SCAN relaxed in our DFT code, in a cell that a learned potential had quenched. A defect's structure is a minimum from a search about one site. It needn't be the lowest there, nor its charge the stable one. The cell has one defect for about 100 O, and a uniform background cancels any charge. Its O are matched to the perfect film's by the least movement, which also names any vacant site, and a distance from the defect is from the nearest of that site and its H. r²SCAN and LAK are meta-GGAs, and HSE06 is a screened hybrid. A shift is a core electron's binding energy, as XPS sees it, less its element's mean in the perfect cell. An initial-state shift has no hole, and is that of the depth of r²SCAN's 1s level, for the metals too. A shift with the hole comes from the cost in total energy of taking an electron from one atom's O 1s, In 3d, Ga 2p or Zn 2p shell and out of the cell, while the valence electrons relax, without spin, and the atoms and the other core electrons are held. That cost less the 1s level's depth is set against its mean over eight O, or two atoms of that metal, drawn at random from the perfect cell, and the difference is added to the initial-state shift. A defect's cell is aligned with the perfect one on the levels of the half of the atoms that lie furthest from the defect. The atoms described are any hydroxyl's O, the nearest metal to any H on metal and, where electrons are trapped, the nearby metal or pair of metals whose spheres gain most s electrons in r²SCAN. Beside an H, those must also match the metals that hold the electrons in our DFT code. If that leaves no O or no metal, the most changed one is added, which is that within 4 Å whose 1s level the defect moves most, up or down. In, Ga and Zn count as bonded to O within 2.65, 2.35 and 2.5 Å, and to H within 2.45, 2.2 and 2.25, and H to O within 1.3.", "film's_making": "The film is modelled by 7 cubic, periodic and stoichiometric cells of 162 atoms, with no surface and no hydrogen of their own. A learned potential cooled each from a melt, at 10 K/ps from 1,900 to 700 K, at no pressure. 5 more of this film's cells were dropped for beginning to crystallise. r²SCAN relaxed the cells to zero pressure, though a cube keeps a shear stress of about 1 GPa, and aged them: it put a vacancy (neutral, and +2) or a proton at each O, or a hydride beside each metal atom, relaxed, undid that and relaxed again, and kept any form that was over 0.04 eV lower with no O–O or metal–metal bond. A wider search can still find lower ones. A sputtered or ALD film isn't made so, and its structure may differ.", "known_errors": "An initial-state shift can have the wrong sign beside a defect: in our first 450 or so defects, r²SCAN's hole added 0.4 to 1.0 eV at a hydroxyl, and took 0.3 to 1.0 eV from a metal with trapped electrons, 0.2 ± 0.1 from a hydride's metal and 0.1 ± 0.2 from an O beside a vacancy. Beside a charged defect that was alone, with no free carriers, the shifts would be roughly 0.2 eV higher for each positive charge and lower for each negative one, which can be 100% of them, and that isn't added. The few drawn atoms leave the zero of the shifts with a hole unsure by about 0.04 eV, or 8% of a shift of 0.5 eV. In five defects' cells, a cutoff of 600 eV or four k-points moved r²SCAN's shifts by at most 0.01 eV, or 2% of their mean size. Between gases, such shifts were within about 5% of those of PySCF with all electrons, though each metal had only two or three gases. No larger cell was tried, and no second code has repeated a film.", "lab_check": "Against hydroxyls' measured O 1s shifts in eight crystalline hydroxides and oxyhydroxides, r²SCAN's were 14% (0.16 eV) off on average, mostly too small, which passes our bar of 25%. LAK's and HSE06's were 12% off. In amorphous InGaZnO₄, ZnGa₂O₄ and ZnAl₂O₄, seven separations of O 1s from a metal's line, less the same in that metal's own oxide, were 92% (0.23 eV) off in r²SCAN, which misses that bar, though the sources themselves scatter by 0.1 to 0.3 eV. The shifts of metal–metal bonds in GaSe and InSe had the right sign and were 33% too small, but are too few for a test. No shift at a vacancy or a hydride was checked.", "series": "XPS shifts: added H atoms in amorphous In–Zn oxide (In:Zn = 1:1)", "cell": {"name": "cell 3, site 153", "atoms_with_no_defect": "In36 Zn36 O90", "side_Å": 12.68, "film's_density_g/cm³": 6.32}, "charge": "+1", "hydrogen_is": "a hydroxyl", "atoms_within_4_Å_of_the_defect_or_described_below,_by_their_numbers_in_this_cell,_xyz_in_Å": "H 162: 0.00 0.00 0.00; O 151: -0.35 0.76 0.66; O 110: 0.46 -0.90 -0.92; In 2: -0.11 -0.19 2.58; In 12: 1.17 2.35 0.27; In 25: -1.35 -1.72 -1.63; In 8: 1.02 0.30 -2.59; In 35: -2.70 0.60 0.67; In 22: 2.34 -1.63 -0.01; O 111: -2.52 -1.44 0.06; O 153: 2.27 1.39 -1.19; O 150: 2.22 -0.69 1.87; O 78: -0.31 -2.30 2.21; In 32: -1.68 2.50 -1.62; O 159: -0.57 1.46 -3.07; O 84: 1.58 2.09 2.31; O 139: -2.38 -0.27 2.56; O 79: -3.14 1.11 -1.28; O 88: -2.20 2.73 0.79; O 81: 0.05 3.54 -1.06", "about_this_form": ["The film doesn't go back once this defect is undone, so its changes include a lasting rearrangement."], "atoms": [{"line": "O 1s of atom 151", "is": "a hydroxyl's O", "neighbours_(and_how_many_O_each_metal_has)": "In at 2.15 Å (6 O), In at 2.24 Å (5 O), In at 2.36 Å (6 O); H at 1.065 Å", "from_the_defect_Å": 1.06, "in_the_perfect_film": "In at 2.08 Å (5 O), In at 2.10 Å (5 O), In at 2.21 Å (6 O), In at 2.29 Å (5 O)", "moved_from_there_Å": 0.78, "initial-state_shift_in_r²SCAN_eV": 0.76, "of_which_the_change_from_the_perfect_film_eV": 0.42, "shift_with_the_hole_eV": {"r²SCAN": 1.07, "LAK": 1.21, "HSE06": 1.13}}, {"line": "In 3d of atom 8", "is": "the most changed metal within 4 Å", "neighbours": "O at 2.02, 2.12, 2.13, 2.17 and 2.23 Å; nearest metal In at 3.22 Å", "from_the_defect_Å": 2.8, "in_the_perfect_film": "O at 2.00, 2.07, 2.12, 2.22 and 2.42 Å; nearest metal In at 3.19 Å", "moved_from_there_Å": 0.25, "initial-state_shift_in_r²SCAN_eV": 0.18, "of_which_the_change_from_the_perfect_film_eV": -0.38, "shift_with_the_hole_eV": {"r²SCAN": 0.27, "LAK": 0.25, "HSE06": 0.26}}], "other_atoms_within_4_Å": {"columns": "the atom (and its neighbours), its distance from the defect in Å, its initial-state shift in r²SCAN, and the change in that from the perfect film, in eV", "rows": ["O 110 (In3, was In4) 1.36 0.38 -0.35", "In 2 (6 O, was 5 O) 2.59 0.55 0.17", "In 12 (5 O) 2.64 0.32 -0.20", "In 25 (4 O, was 6 O) 2.73 0.45 -0.23", "In 35 (6 O) 2.85 -0.13 -0.17", "In 22 (5 O) 2.85 0.29 -0.19", "O 111 (In3Zn) 2.91 0.05 0.12", "O 153 (In3, was In3Zn) 2.91 0.06 -0.38", "O 150 (In3Zn, was In2Zn) 2.98 0.29 -0.02", "O 78 (In3Zn) 3.20 -0.09 -0.08", "In 32 (5 O) 3.42 -0.06 0.14", "O 159 (In2Zn) 3.44 -0.08 0.01", "O 84 (In3Zn, was In2Zn) 3.49 0.00 0.17", "O 139 (In3Zn) 3.51 0.06 0.12", "O 79 (In3, was In4) 3.57 -0.06 -0.32", "O 88 (In4) 3.59 -0.02 0.14", "O 81 (In3Zn) 3.70 0.54 0.22"]}, "initial-state_shifts_in_r²SCAN_of_the_cell's_89_O_other_than_a_hydroxyl's": {"mean_change_from_the_perfect_film_of_the_11_within_4_Å_eV": -0.03, "greatest_eV": {"here": 0.55, "at_the_same_sites_in_the_perfect_film": 0.83}, "number_over_+0.8_eV": {"here": 0, "at_the_same_sites_in_the_perfect_film": 1}}, "rough_addition_to_the_shifts_beside_the_defect_if_it_were_alone,_with_no_background_or_free_carriers,_as_a_point_charge_in_the_film's_calculated_static_permittivity_eV": 0.18, "mean_seconds_for_one_hole_on_16_vCPUs,_with_the_last_two_starting_from_r²SCAN's_orbitals": {"the start in PBEsol": 184, "r²SCAN": 348, "LAK": 422, "HSE06": 1970}, "run_times": ["r²SCAN ground state, with core levels and field gradients, in VASP, 2 runs (162 to 163 atoms): 646 to 647 s each on 16 vCPUs (AMD EPYC, Intel Xeon).", "single points with a core hole in r²SCAN, then LAK, then HSE06, in VASP, 2 runs (163 atoms): 2,709 to 3,143 s each on 16 vCPUs (AMD EPYC, Intel Xeon).", "LAK ground state, with core levels and field gradients, in VASP (163 atoms): 737 s on 16 vCPUs (AMD EPYC).", "HSE06 ground state, with core levels and field gradients, in VASP (163 atoms): 2,457 s on 16 vCPUs (AMD EPYC)."]}